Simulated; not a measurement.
{"formula": "HgCdTe2", "space_group": "Cm", "property": "infrared spectrum", "method": {"name": "r²SCAN+rVV10, from the harmonic vibrations at Γ and the Born charges, with the response to a field in r²SCAN", "program": "dft", "known_error": "In our tests of r²SCAN on 200 measured infrared and Raman lines of 41 crystals, half of the frequencies were within 1.6% and nine in ten within 7%, soft ones worst, but no intensity was compared with a measurement."}, "notes": ["By symmetry, the optical modes are 14A′ + 7A″, seen in both Raman and infrared spectra.", "Only a few kinds of bond are examined in naming a mode's motion, so it may also stretch others.", "The lines are at their harmonic, transverse frequencies. Stability away from Γ wasn't calculated. Intensities are areas, averaged over directions and for a mole of the formula as it's written. A relative one has the largest as 100. Brackets give the direction of the field that is absorbed. Only the main shares of the kinetic energy are given.", "The remaining notes are on the crystal's structure and ground state.", "The ground state's two gaps alone don't show whether spin–orbit coupling has inverted the bands.", "With spin–orbit coupling a gap in r²SCAN+rVV10 is usually too narrow, unless the bands are inverted, so it needn't be nearer the real one than the gap without."], "caution": "Some of these results are doubtful; see the notes after them.", "structure": {"cell": {"a": 17.09, "b": 4.605, "c": 7.965, "beta": 117.7}, "sites": [["Hg", "2a", 0, 0, 0], ["Hg", "2a", 0.25, 0, 0.5845], ["Cd", "2a", 0.4999, 0, 0.4989], ["Cd", "2a", 0.7499, 0, 0.0842], ["Te", "2a", 0.1871, 0, 0.1875], ["Te", "2a", 0.437, 0, 0.77], ["Te", "2a", 0.6866, 0, 0.688], ["Te", "2a", 0.9367, 0, 0.271]], "relaxed_in": "r²SCAN+rVV10", "starting_structure": "a calculated one from the Alexandria database"}, "values": {"infrared_active_lines": 21, "strongest_line_cm-1": 117, "its_intensity_km_per_mol": 134, "total_intensity_km_per_mol": 525, "highest_polar_longitudinal_frequency_cm-1": 157, "lines": [{"frequency_cm-1": 17, "symmetry": "A″ (∥ b)", "relative_intensity": 0, "raman_active": true, "kinetic_energy": "Hg 71%, Te 27%"}, {"frequency_cm-1": 18, "symmetry": "A′ (⊥ b)", "relative_intensity": 0, "raman_active": true, "kinetic_energy": "Hg 58%, Te 31%"}, {"frequency_cm-1": 23, "symmetry": "A′ (⊥ b)", "relative_intensity": 1, "raman_active": true, "kinetic_energy": "Hg 37%, Te 32%, Cd 31%"}, {"frequency_cm-1": 24, "symmetry": "A″ (∥ b)", "relative_intensity": 1, "raman_active": true, "kinetic_energy": "Hg 35%, Te 34%, Cd 31%"}, {"frequency_cm-1": 25, "symmetry": "A′ (⊥ b)", "relative_intensity": 0, "raman_active": true, "kinetic_energy": "Te 35%, Cd 35%, Hg 30%"}, {"frequency_cm-1": 28, "symmetry": "A″ (∥ b)", "relative_intensity": 0, "raman_active": true, "kinetic_energy": "Cd 53%, Te 44%"}, {"frequency_cm-1": 88, "symmetry": "A′ (⊥ b)", "relative_intensity": 0, "raman_active": true, "kinetic_energy": "Hg 63%, Cd 20%, Te 17%"}, {"frequency_cm-1": 93, "symmetry": "A′ (⊥ b)", "relative_intensity": 16, "raman_active": true, "kinetic_energy": "Hg 55%, Te 25%, Cd 20%", "motion": "stretches Hg–Te"}, {"frequency_cm-1": 100, "symmetry": "A′ (⊥ b)", "relative_intensity": 0, "raman_active": true, "kinetic_energy": "Cd 38%, Te 35%, Hg 27%"}, {"frequency_cm-1": 117, "symmetry": "A′ (⊥ b)", "relative_intensity": 100, "raman_active": true, "kinetic_energy": "Te 66%, Hg 28%", "motion": "stretches Hg–Te"}, {"frequency_cm-1": 117, "symmetry": "A″ (∥ b)", "relative_intensity": 86, "raman_active": true, "kinetic_energy": "Te 67%, Hg 29%", "motion": "stretches Hg–Te"}, {"frequency_cm-1": 121, "symmetry": "A″ (∥ b)", "relative_intensity": 0, "raman_active": true, "kinetic_energy": "Te 73%, Hg 25%", "motion": "stretches Hg–Te"}, {"frequency_cm-1": 126, "symmetry": "A′ (⊥ b)", "relative_intensity": 71, "raman_active": true, "kinetic_energy": "Te 73%, Cd 18%", "motion": "stretches Hg–Te"}, {"frequency_cm-1": 128, "symmetry": "A′ (⊥ b)", "relative_intensity": 2, "raman_active": true, "kinetic_energy": "Te 76%", "motion": "stretches Hg–Te"}, {"frequency_cm-1": 135, "symmetry": "A′ (⊥ b)", "relative_intensity": 3, "raman_active": true, "kinetic_energy": "Te 81%", "motion": "stretches Hg–Te and Cd–Te"}, {"frequency_cm-1": 140, "symmetry": "A′ (⊥ b)", "relative_intensity": 42, "raman_active": true, "kinetic_energy": "Te 57%, Cd 42%", "motion": "stretches Cd–Te"}, {"frequency_cm-1": 142, "symmetry": "A′ (⊥ b)", "relative_intensity": 0, "raman_active": true, "kinetic_energy": "Te 64%, Cd 34%", "motion": "stretches Cd–Te"}, {"frequency_cm-1": 145, "symmetry": "A″ (∥ b)", "relative_intensity": 0, "raman_active": true, "kinetic_energy": "Te 56%, Cd 44%", "motion": "stretches Cd–Te"}, {"frequency_cm-1": 146, "symmetry": "A″ (∥ b)", "relative_intensity": 39, "raman_active": true, "kinetic_energy": "Te 54%, Cd 46%", "motion": "stretches Cd–Te"}, {"frequency_cm-1": 147, "symmetry": "A′ (⊥ b)", "relative_intensity": 6, "raman_active": true, "kinetic_energy": "Te 60%, Cd 40%", "motion": "stretches Cd–Te"}, {"frequency_cm-1": 148, "symmetry": "A′ (⊥ b)", "relative_intensity": 26, "raman_active": true, "kinetic_energy": "Te 58%, Cd 41%", "motion": "stretches Cd–Te"}]}, "ground_state": {"method": "r²SCAN+rVV10", "program": "dft", "energy_above_hull_meV_per_atom": 9, "magnetic_order": "none"}, "notes_on_the_results": {"notes": ["The second strongest line, at 117 cm⁻¹, is 86% as strong as the strongest, so a small error could make them change places.", "The Born charges, as means over directions and each element's atoms, are 2.74 for Hg, 2.23 for Cd and −2.49 for Te.", "The lowest vibration at Γ, at 17 cm⁻¹, is too near zero to tell whether the crystal would distort.", "Spin–orbit coupling more than halves the gap in r²SCAN+rVV10, so these values, which leave it out, may be far off.", "The remaining notes are on the crystal's structure and ground state.", "Another structure of this formula, one from the Materials Project in space group R3m, lies 5 meV per atom below the crystal.", "In r²SCAN+rVV10, a gap as narrow as this crystal's is often half the real one, or less."]}, "run_times": {"this_property": ["r²SCAN+rVV10 finite-difference Γ-point phonons with their ground state (8 atoms, 135 k-points): 3.3 min on 16 vCPUs (AMD EPYC).", "r²SCAN DFPT permittivity and Born charges with their ground state (8 atoms, 135 k-points, 675-point k-mesh for the density and further k-points of its own for the field's response): 2.4 min on 16 vCPUs (AMD EPYC).", "Together these used 92 vCPU-minutes."]}}